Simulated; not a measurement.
{"material": "HfO2 with Ag on 6.25% of the cation sites and compensating vacancies on 4.69% of the O sites, stress-free", "wanted": "its permittivity, stiffness and piezoelectric constants", "series": ["Fluorite oxides with 2 Ag on cation sites and 3 anion vacancies, in a cell of 32 formula units, stress-free: the host changes", "HfO2 with 2 X on cation sites and 3 anion vacancies, in a cell of 32 formula units, stress-free: the element X changes"], "method": "Plane-wave PAW DFT in our DFT code, at 0 K, in a neutral periodic cell of 32 formula units, Hf30Ag2O61, with a smooth cutoff centred at 570 eV (510 in HSE06). Structures were searched with the learned potential PET-MAD, and relaxed on the forces of r²SCAN+rVV10. The cations are in one fixed quasi-random arrangement. Vacancies and guest anions are on the lowest sites that a search of each stress-free phase found. The search for the tetragonal phase leans against forms in which Hf and Zr lose their eighth bond, so such a form can lie lower. The cell's edges are relaxed and its angles held, but for the monoclinic one. Values in r²SCAN, PBEsol, LDA and HSE06 are each relaxed again in that functional, on its own lattice. Gaps are between the last filled and the first empty level on four k-points that include Γ, after a search for lower electronic states. Optical permittivities and Born charges are by perturbation theory, on k-points that our DFT code refines. The ions' harmonic response, the stiffness and the Berry phases are by finite differences on the k-point (¼, ¼, ¼), and in HSE06 on those four points.", "definitions": "Permittivities are relative and at fixed strain, stiffnesses are at fixed field, and piezoelectric constants are the proper ones. All are those of one domain, with no part from moving walls, hopping defects or a change of phase. Axes 1, 2 and 3 are x, y and z, which lie along or near each cell's a, b and c. In the polar phase a is the long axis, and c points along the polarisation as counted from the fluorite structure. The tetragonal phase has a cell like the fluorite's, and its fourfold axis is that of its largest shift, which is usually a. d33f is along c, with the plane across it clamped. A mean is a third of the trace. The effective polar frequency is that at which one vibration with all the Born charges' strength would give the ions' part of the permittivity. The shifts are means along axis 3, for a field or a strain along it, and linearity is tested only there. Coordinations are Hoppe's effective ones.", "known_errors": ["Mean errors of r²SCAN+rVV10 against measurements at room temperature, with marks that were set beforehand: monoclinic and polar fluorites' static permittivity, 17% on 4 values (mark 25%); bulk yttria-stabilised zirconia's static permittivity, 21% on 4 values (mark 20%) and 44% on 1 change with doping, which misses; doped tetragonal and cubic films' static permittivity, 41% on 6 values (mark 25%), which misses; yttria-stabilised zirconia's optical permittivity, 9% on 1 value (mark 10%).", "For HfO2 and its alloys alone, the sizes were off by these amounts: static permittivity −31 to +145% (8 values).", "For ZrO2 and its alloys alone, the sizes were off by these amounts: static permittivity −11 to +27% (6 values); optical permittivity +9% (1 value).", "Laboratories differ by up to about half on these permittivities. Stiffnesses, piezoelectric constants, strained films and uncompensated vacancies weren't checked against measurements.", "Against denser k-meshes, in one or two doped cells, the semilocal permittivities, stiffnesses and e33 moved by 0.2% at most, and the shears' e by under 2%, but the one k-point splits tetragonal HfO2's two equal principal values by up to 6%.", "In 16 polar cells VASP, along our DFT code's patterns of shifts, differed on average by 2.9% in the ions' part of ε33, 3.7% in e33 and 0.6% in C33.", "In 3 doped hafnias, the standard deviation between two or three quasi-random arrangements was 0 to 2% in the monoclinic phase's mean static permittivity, 1 to 5% in the polar one's, 18 to 39% in the tetragonal one's and 7 to 43% in e33.", "In 5 doped zirconias, the standard deviation between two or three quasi-random arrangements was 0 to 1% in the monoclinic phase's mean static permittivity, 1 to 10% in the polar one's, 2 to 7% in the tetragonal one's and 3 to 32% in e33."], "doubts": ["Some of these results are doubtful; see the notes after them."], "phases": {"polar orthorhombic (Pca2₁)": {"mean_static_permittivity": {"r²SCAN+rVV10": 22.6, "r²SCAN": 22.3, "PBEsol": 23.3, "LDA": 24.2, "HSE06": 22.5}, "static_permittivity_11_22_33": {"r²SCAN+rVV10": [19.9, 22.0, 25.8], "r²SCAN": [19.6, 22.4, 24.8], "PBEsol": [20.7, 23.6, 25.6], "LDA": [21.9, 23.6, 27.1], "HSE06": [19.7, 21.8, 25.9]}, "mean_optical_permittivity": {"r²SCAN+rVV10": 4.72, "r²SCAN": 4.69, "PBEsol": 5.14, "LDA": 5.18, "HSE06": 4.38}, "e33_C_per_m2": {"r²SCAN+rVV10": -0.83, "r²SCAN": -0.7, "PBEsol": -0.76, "LDA": -0.76, "HSE06": -0.64}, "e31_C_per_m2": {"r²SCAN+rVV10": 0.08, "r²SCAN": -0.61, "PBEsol": -0.23, "LDA": 0.94, "HSE06": -0.12}, "e32_C_per_m2": {"r²SCAN+rVV10": -1.4, "r²SCAN": -1.28, "PBEsol": -1.22, "LDA": -1.18, "HSE06": -1.31}, "e15_C_per_m2": {"r²SCAN+rVV10": 0.32, "r²SCAN": 0.11, "PBEsol": 0.21, "LDA": 0.64, "HSE06": 0.25}, "e24_C_per_m2": {"r²SCAN+rVV10": 0.81, "r²SCAN": 0.71, "PBEsol": 0.8, "LDA": 1.12, "HSE06": 0.72}, "d33_pm_per_V": {"r²SCAN+rVV10": -1.8, "r²SCAN": -0.7, "PBEsol": -1.3, "LDA": -3.9, "HSE06": -1.0}, "d31_pm_per_V": {"r²SCAN+rVV10": 5.8, "r²SCAN": 0.4, "PBEsol": 2.5, "LDA": 24.1, "HSE06": 4.5}, "d32_pm_per_V": {"r²SCAN+rVV10": -5.6, "r²SCAN": -3.4, "PBEsol": -3.9, "LDA": -10.0, "HSE06": -5.0}, "d15_pm_per_V": {"r²SCAN+rVV10": 8.8, "r²SCAN": 2.7, "PBEsol": 5.1, "LDA": 38.3, "HSE06": 8.1}, "d24_pm_per_V": {"r²SCAN+rVV10": 14.3, "r²SCAN": 10.4, "PBEsol": 13.8, "LDA": 46.6, "HSE06": 12.3}, "d33f_pm_per_V": {"r²SCAN+rVV10": -1.94, "r²SCAN": -1.69, "PBEsol": -1.91, "LDA": -1.33, "HSE06": -1.42}, "C11_C22_C33_GPa": {"r²SCAN+rVV10": [316, 370, 389], "r²SCAN": [315, 367, 386], "PBEsol": [308, 353, 370], "LDA": [282, 372, 387], "HSE06": [291, 372, 390]}, "C23_C13_C12_GPa": {"r²SCAN+rVV10": [131, 123, 150], "r²SCAN": [129, 114, 137], "PBEsol": [127, 119, 140], "LDA": [135, 125, 151], "HSE06": [129, 108, 136]}, "C44_C55_C66_GPa": {"r²SCAN+rVV10": [70, 67, 93], "r²SCAN": [72, 67, 94], "PBEsol": [65, 65, 90], "LDA": [57, 65, 89], "HSE06": [72, 62, 88]}, "Hill_bulk_and_shear_moduli_GPa": {"r²SCAN+rVV10": [206, 85], "r²SCAN": [201, 89], "PBEsol": [198, 83], "LDA": [183, 69], "HSE06": [195, 84]}, "gap_eV": {"r²SCAN+rVV10": 2.81, "r²SCAN": 2.88, "PBEsol": 2.38, "LDA": 2.32, "HSE06": 4.03}, "lattice_constants_A": {"r²SCAN+rVV10": [5.221, 5.023, 5.081], "r²SCAN": [5.24, 5.036, 5.095], "PBEsol": [5.219, 5.023, 5.079], "LDA": [5.166, 4.983, 5.036], "HSE06": [5.239, 5.043, 5.099]}, "what_explains_them_in_r²SCAN+rVV10": {"volume_per_cation_site_A3": 33.32, "density_g_per_cm3": 10.197, "by_element": {"Ag": {"coordination": 4.4, "bond_A": 2.36, "bader_charge_e": 0.63, "mean_born_charge_e": 1.27, "shift_against_O_pm_per_MV_per_cm": 0.94, "shift_against_O_pm_per_percent_of_strain": -1.18}, "Hf": {"coordination": 6.5, "bond_A": 2.12, "bader_charge_e": 2.72, "mean_born_charge_e": 5.16, "shift_against_O_pm_per_MV_per_cm": 0.96, "shift_against_O_pm_per_percent_of_strain": -0.71}, "O": {"coordination": 3.3, "bond_A": 2.122, "bader_charge_e": -1.36, "mean_born_charge_e": -2.58}}, "largest_shear_stress_that_the_held_shape_leaves_GPa": 0.9, "anions'_mean_polar_shift_A": 0.239, "vacancies'_and_guest_anions'_sites": [{"what": "anion vacancy", "bonded_sites": ["Ag", "Hf", "Hf"], "nearest_dopant_A": 2.2, "nearest_vacancy_A": 3.0}, {"what": "anion vacancy", "bonded_sites": ["Ag", "Hf", "Hf"], "nearest_dopant_A": 2.0, "nearest_vacancy_A": 5.1}, {"what": "anion vacancy", "bonded_sites": ["Ag", "Hf", "Hf"], "nearest_dopant_A": 2.0, "nearest_vacancy_A": 3.0}], "effective_polar_frequency_per_cm": 287, "ions'_part_of_the_permittivity_33": {"linear": 21.1, "between fields of ±1 MV/cm": 21.4}, "with_the_ions_clamped": {"e33_C_per_m2": 0.51, "C33_GPa": 439}, "ions'_part_of_e33_C_per_m2": {"linear": -1.33, "between strains of ±0.5%": -1.34}}}, "tetragonal (P4₂/nmc)": {"mean_static_permittivity": {"r²SCAN+rVV10": 26.8, "r²SCAN": 30.2, "PBEsol": 27.6, "LDA": 25.5, "HSE06": 27.2}, "static_permittivity's_principal_values": {"r²SCAN+rVV10": [22.3, 24.9, 33.1], "r²SCAN": [22.7, 26.2, 41.7], "PBEsol": [23.8, 26.3, 32.7], "LDA": [22.9, 23.7, 30.1], "HSE06": [22.4, 25.1, 34.0]}, "mean_optical_permittivity": {"r²SCAN+rVV10": 4.69, "r²SCAN": 4.67, "PBEsol": 5.11, "LDA": 5.14, "HSE06": 4.37}, "Hill_bulk_and_shear_moduli_GPa": {"r²SCAN+rVV10": [212, 79]}, "gap_eV": {"r²SCAN+rVV10": 3.04, "r²SCAN": 3.09, "PBEsol": 2.61, "LDA": 2.58, "HSE06": 4.34}, "lattice_constants_A": {"r²SCAN+rVV10": [5.128, 5.087, 5.084], "r²SCAN": [5.143, 5.1, 5.098], "PBEsol": [5.124, 5.085, 5.081], "LDA": [5.075, 5.04, 5.035], "HSE06": [5.142, 5.102, 5.099]}, "share_of_Hf_and_Zr_with_eight_bonds_of_those_that_vacancies_allow": {"r²SCAN+rVV10": 0.32, "r²SCAN": 0.27, "PBEsol": 0.37, "LDA": 0.48, "HSE06": 0.32}, "what_explains_them_in_r²SCAN+rVV10": {"volume_per_cation_site_A3": 33.15, "density_g_per_cm3": 10.246, "by_element": {"Ag": {"coordination": 6.4, "bond_A": 2.479, "bader_charge_e": 0.68, "mean_born_charge_e": 1.39, "shift_against_O_pm_per_MV_per_cm": 1.24}, "Hf": {"coordination": 6.6, "bond_A": 2.128, "bader_charge_e": 2.73, "mean_born_charge_e": 5.18, "shift_against_O_pm_per_MV_per_cm": 0.8}, "O": {"coordination": 3.4, "bond_A": 2.136, "bader_charge_e": -1.36, "mean_born_charge_e": -2.59}}, "largest_shear_stress_that_the_held_shape_leaves_GPa": 0.9, "anions'_mean_tetragonal_shift_along_a_b_c_A": [0.18, 0.07, 0.05], "vacancies'_and_guest_anions'_sites": [{"what": "anion vacancy", "bonded_sites": ["Ag", "Hf", "Hf", "Hf"], "nearest_dopant_A": 2.1, "nearest_vacancy_A": 3.3}, {"what": "anion vacancy", "bonded_sites": ["Ag", "Hf", "Hf", "Hf"], "nearest_dopant_A": 2.1, "nearest_vacancy_A": 3.3}, {"what": "anion vacancy", "bonded_sites": ["Ag", "Hf", "Hf", "Hf"], "nearest_dopant_A": 2.1, "nearest_vacancy_A": 3.3}], "effective_polar_frequency_per_cm": 259, "ions'_part_of_the_permittivity_33": {"linear": 20.3, "between fields of ±1 MV/cm": 20.4}}}, "monoclinic (P2₁/c)": {"mean_static_permittivity": {"r²SCAN+rVV10": 16.7, "r²SCAN": 17.1, "PBEsol": 17.6, "LDA": 16.8, "HSE06": 16.5}, "static_permittivity's_principal_values": {"r²SCAN+rVV10": [14.3, 17.5, 18.2], "r²SCAN": [14.7, 17.9, 18.6], "PBEsol": [15.1, 18.4, 19.3], "LDA": [14.4, 17.6, 18.5], "HSE06": [14.5, 17.2, 17.8]}, "mean_optical_permittivity": {"r²SCAN+rVV10": 4.58, "r²SCAN": 4.54, "PBEsol": 4.97, "LDA": 5.01, "HSE06": 4.23}, "Hill_bulk_and_shear_moduli_GPa": {"r²SCAN+rVV10": [192, 91]}, "gap_eV": {"r²SCAN+rVV10": 2.69, "r²SCAN": 2.72, "PBEsol": 2.31, "LDA": 2.24, "HSE06": 3.87}, "lattice_constants_A": {"r²SCAN+rVV10": [5.286, 5.1, 5.174], "r²SCAN": [5.31, 5.121, 5.178], "PBEsol": [5.291, 5.105, 5.17], "LDA": [5.239, 5.058, 5.13], "HSE06": [5.316, 5.133, 5.178]}, "what_explains_them_in_r²SCAN+rVV10": {"angles_deg": [90.0, 90.0, 99.2], "volume_per_cation_site_A3": 34.41, "density_g_per_cm3": 9.872, "by_element": {"Ag": {"coordination": 3.5, "bond_A": 2.261, "bader_charge_e": 0.62, "mean_born_charge_e": 1.22, "shift_against_O_pm_per_MV_per_cm": 0.54}, "Hf": {"coordination": 6.5, "bond_A": 2.116, "bader_charge_e": 2.71, "mean_born_charge_e": 5.09, "shift_against_O_pm_per_MV_per_cm": 0.5}, "O": {"coordination": 3.3, "bond_A": 2.119, "bader_charge_e": -1.35, "mean_born_charge_e": -2.54}}, "largest_shear_stress_that_the_held_shape_leaves_GPa": 0.2, "vacancies'_and_guest_anions'_sites": [{"what": "anion vacancy", "bonded_sites": ["Ag", "Hf", "Hf"], "nearest_dopant_A": 2.1, "nearest_vacancy_A": 4.7}, {"what": "anion vacancy", "bonded_sites": ["Ag", "Hf", "Hf"], "nearest_dopant_A": 2.0, "nearest_vacancy_A": 2.8}, {"what": "anion vacancy", "bonded_sites": ["Ag", "Hf", "Hf"], "nearest_dopant_A": 2.1, "nearest_vacancy_A": 2.8}], "effective_polar_frequency_per_cm": 343, "ions'_part_of_the_permittivity_33": {"linear": 12.8, "between fields of ±1 MV/cm": 12.8}}}}, "changes": {"from": "HfO2, stress-free", "the polar phase's mean static permittivity": {"r²SCAN+rVV10": 1.7, "r²SCAN": 0.7, "PBEsol": 1.0, "LDA": 3.1, "HSE06": 1.7, "methods_agree_on_the_sign": "yes"}, "the polar phase's e33, in C/m²": {"r²SCAN+rVV10": 0.57, "r²SCAN": 0.57, "PBEsol": 0.58, "LDA": 0.71, "HSE06": 0.66, "methods_agree_on_the_sign": "yes"}, "the polar phase's d33 with its plane clamped, in pm/V": {"r²SCAN+rVV10": 1.48, "r²SCAN": 1.41, "PBEsol": 1.51, "LDA": 2.31, "HSE06": 1.69, "methods_agree_on_the_sign": "yes"}, "the tetragonal phase's mean static permittivity": {"r²SCAN+rVV10": -52.8, "r²SCAN": -91.9, "PBEsol": -57.8, "LDA": -30.7, "HSE06": -54.1, "methods_agree_on_the_sign": "yes"}, "the monoclinic phase's mean static permittivity": {"r²SCAN+rVV10": -0.6, "r²SCAN": -0.5, "PBEsol": -0.6, "LDA": -0.7, "HSE06": -0.5, "methods_agree_on_the_sign": "yes"}}, "r²SCAN+rVV10_structure_of_the_polar_phase": {"cell_A": [[10.443, 0.0, 0.0], [0.0, 10.046, 0.0], [0.0, 0.0, 10.162]], "fractional_positions": {"Ag": "0.9963 0.0261 0.9957; 0.7453 0.5296 0.7567", "Hf": "0.9831 0.9860 0.5086; 0.0144 0.7568 0.7569; 0.0183 0.7567 0.2469; 0.9813 0.4845 0.9945; 0.9822 0.4957 0.4961; 0.0234 0.2766 0.7390; 0.0032 0.2584 0.2609; 0.7498 0.9713 0.7466; 0.7703 0.9905 0.2542; 0.7452 0.7636 0.0145; 0.7324 0.7533 0.4925; 0.7678 0.4918 0.2516; 0.7396 0.2538 0.0027; 0.7389 0.2599 0.5118; 0.4864 0.9873 0.9974; 0.4817 0.9927 0.4961; 0.4961 0.7560 0.7366; 0.5144 0.7546 0.2471; 0.4935 0.4863 0.0044; 0.4867 0.4829 0.5016; 0.5218 0.2561 0.7511; 0.5218 0.2547 0.2533; 0.2580 0.9893 0.7544; 0.2639 0.9854 0.2508; 0.2329 0.7552 0.9998; 0.2293 0.7549 0.4999; 0.2724 0.4928 0.7492; 0.2660 0.4865 0.2451; 0.2496 0.2580 0.9898; 0.2345 0.2529 0.4949", "O": "0.8558 0.8541 0.8694; 0.8782 0.8472 0.6264; 0.8678 0.8572 0.3808; 0.8741 0.8406 0.1380; 0.9350 0.5912 0.8294; 0.8151 0.5858 0.5326; 0.9385 0.5843 0.3089; 0.8140 0.5833 0.0632; 0.8953 0.3075 0.8864; 0.8923 0.3550 0.6161; 0.8642 0.3516 0.3741; 0.8859 0.3609 0.1294; 0.8309 0.0953 0.6069; 0.9286 0.0930 0.3436; 0.8359 0.1083 0.1018; 0.6096 0.8564 0.8715; 0.6250 0.8857 0.6234; 0.6125 0.8909 0.3732; 0.6356 0.8998 0.1219; 0.5695 0.6526 0.5741; 0.6837 0.6635 0.3102; 0.5724 0.6571 0.0681; 0.6158 0.3759 0.8844; 0.6274 0.3838 0.6238; 0.6197 0.3928 0.3769; 0.6375 0.3891 0.1298; 0.6833 0.1317 0.8428; 0.5773 0.1441 0.5846; 0.6796 0.1521 0.3374; 0.5691 0.1512 0.0806; 0.3622 0.8544 0.8713; 0.3754 0.8583 0.6214; 0.3649 0.8500 0.3729; 0.3890 0.8543 0.1201; 0.4497 0.5846 0.8219; 0.3252 0.5941 0.5763; 0.4336 0.5843 0.3169; 0.3192 0.5826 0.0685; 0.3719 0.3553 0.8721; 0.3845 0.3492 0.6247; 0.3657 0.3536 0.3734; 0.3889 0.3501 0.1239; 0.4249 0.0924 0.8268; 0.3178 0.0904 0.5736; 0.4279 0.0914 0.3250; 0.3089 0.0855 0.0697; 0.1171 0.8885 0.8759; 0.1298 0.8933 0.6276; 0.1152 0.8907 0.3793; 0.1440 0.8764 0.1343; 0.1895 0.6596 0.8173; 0.0667 0.6580 0.5759; 0.1843 0.6496 0.3281; 0.0744 0.6419 0.0758; 0.1288 0.4020 0.8699; 0.1408 0.3962 0.6211; 0.1134 0.3891 0.3711; 0.1318 0.3534 0.1185; 0.1614 0.1509 0.8347; 0.0743 0.1548 0.5771; 0.1747 0.1524 0.3158"}}, "notes_on_the_results": {"doubts": ["The polar phase's softest strain has a modulus of 48 GPa in r²SCAN+rVV10, 59 GPa in r²SCAN, 52 GPa in PBEsol, 21 GPa in LDA and 46 GPa in HSE06, so the constants d that involve it are uncertain.", "In every method the tetragonal cell has distorted with the cell's own period, and only 27 to 48% of the Hf and Zr that could have eight bonds keep them. That can halve its permittivity."]}, "run_times": ["one phase's search with PET-MAD, and its r²SCAN+rVV10 relaxations in our DFT code, 6 runs (93 atoms): 762 to 7,756 s each on 8 vCPUs (Intel Xeon).", "r²SCAN+rVV10 relaxations and responses to fields and strains, for 3 phases, in our DFT code (93 atoms): 7,047 s on 16 vCPUs (Intel Xeon).", "the phases relaxed again in r²SCAN, in our DFT code, with steps from PET-MAD (93 atoms): 324 s on 8 vCPUs (Intel Xeon).", "r²SCAN relaxations and responses to fields and strains, for 3 phases, in our DFT code (93 atoms): 3,033 s on 16 vCPUs (AMD EPYC).", "the phases relaxed again in PBEsol, in our DFT code, with steps from PET-MAD (93 atoms): 318 s on 8 vCPUs (Intel Xeon).", "PBEsol relaxations and responses to fields and strains, for 3 phases, in our DFT code (93 atoms): 1,365 s on 16 vCPUs (AMD EPYC).", "the phases relaxed again in LDA, in our DFT code, with steps from PET-MAD (93 atoms): 197 s on 8 vCPUs (Intel Xeon).", "LDA relaxations and responses to fields and strains, for 3 phases, in our DFT code (93 atoms): 2,242 s on 16 vCPUs (AMD EPYC 9755).", "HSE06 relaxations and responses to fields and strains, for 3 phases, in our DFT code (93 atoms): 538 s on one H100."]}